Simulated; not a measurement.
{"formula": "Ta5P3", "space_group": "Pnma", "property": "electric field gradients and quadrupole couplings", "method": {"name": "r²SCAN", "program": "dft", "known_error": "In our tests on 74 crystals, 83 quadrupole couplings of various elements lay typically 10% from the measured ones, and within 25% four times in five, though small ones can be far off."}, "notes": ["The gradients are for atoms at rest. Vzz is the tensor's principal value of largest size. A coupling is the size of eQVzz/h, for the isotope's tabulated quadrupole moment Q (Stone, IAEA, INDC(NDS)-0833, 2021). A site's number counts its element's sites in the structure's order.", "Spin–orbit coupling is left out, which can move the gradients at and beside Ta. In our tests it moved some heavy elements' by next to nothing, and Bi's in Bi₂Se₃ by over half."], "caution": "Some of these results are doubtful; see the notes after them.", "structure": {"cell": {"a": 25.36, "b": 3.409, "c": 11.481}, "sites": [["Ta", "4c", 0.0003, 0.25, 0.1061], ["Ta", "4c", 0.0362, 0.25, 0.4176], ["Ta", "4c", 0.0453, 0.25, 0.6938], ["Ta", "4c", 0.1523, 0.25, 0.5601], ["Ta", "4c", 0.177, 0.25, 0.9602], ["Ta", "4c", 0.2388, 0.25, 0.3477], ["Ta", "4c", 0.2751, 0.25, 0.6245], ["Ta", "4c", 0.363, 0.25, 0.8461], ["Ta", "4c", 0.3756, 0.25, 0.2888], ["Ta", "4c", 0.3999, 0.25, 0.5679], ["P", "4c", 0.0733, 0.25, 0.9172], ["P", "4c", 0.1566, 0.25, 0.1883], ["P", "4c", 0.1979, 0.25, 0.7487], ["P", "4c", 0.2794, 0.25, 0.0051], ["P", "4c", 0.4225, 0.25, 0.0522], ["P", "4c", 0.4513, 0.25, 0.7502]], "relaxed_in": "r²SCAN", "starting_structure": "a calculated one from the Materials Project"}, "values": {"sites": {"Ta1": {"Vzz_1e21_V_per_m2": 1.74, "asymmetry": 0.72, "Vzz_axis": "along b", "isotope": "181Ta", "quadrupole_coupling_size_MHz": 134, "highest_NQR_line_MHz": 27.0}, "Ta2": {"Vzz_1e21_V_per_m2": 4.53, "asymmetry": 0.63, "Vzz_axis": "along a", "isotope": "181Ta", "quadrupole_coupling_size_MHz": 347, "highest_NQR_line_MHz": 71.3}, "Ta3": {"Vzz_1e21_V_per_m2": -14.0, "asymmetry": 0.42, "Vzz_axis": "at 27° to its shortest bond (to P)", "isotope": "181Ta", "quadrupole_coupling_size_MHz": 1076, "highest_NQR_line_MHz": 226}, "Ta4": {"Vzz_1e21_V_per_m2": -9.46, "asymmetry": 0.31, "Vzz_axis": "at 24° to its shortest bond (to P)", "isotope": "181Ta", "quadrupole_coupling_size_MHz": 725, "highest_NQR_line_MHz": 154}, "Ta5": {"Vzz_1e21_V_per_m2": -11.8, "asymmetry": 0.97, "Vzz_axis": "along b", "isotope": "181Ta", "quadrupole_coupling_size_MHz": 906, "highest_NQR_line_MHz": 175}, "Ta6": {"Vzz_1e21_V_per_m2": -4.85, "asymmetry": 0.16, "Vzz_axis": "at 49° to its shortest bond (to P)", "isotope": "181Ta", "quadrupole_coupling_size_MHz": 372, "highest_NQR_line_MHz": 79.5}, "Ta7": {"Vzz_1e21_V_per_m2": -23.3, "asymmetry": 0.29, "Vzz_axis": "towards a neighbouring P", "isotope": "181Ta", "quadrupole_coupling_size_MHz": 1784, "highest_NQR_line_MHz": 379}, "Ta8": {"Vzz_1e21_V_per_m2": 9.07, "asymmetry": 0.76, "Vzz_axis": "at 87° to its shortest bond (to P)", "isotope": "181Ta", "quadrupole_coupling_size_MHz": 695, "highest_NQR_line_MHz": 140}, "Ta9": {"Vzz_1e21_V_per_m2": -7.98, "asymmetry": 0.94, "Vzz_axis": "at 61° to its shortest bond (to P)", "isotope": "181Ta", "quadrupole_coupling_size_MHz": 612, "highest_NQR_line_MHz": 119}, "Ta10": {"Vzz_1e21_V_per_m2": -18.5, "asymmetry": 0.32, "Vzz_axis": "at 22° to its shortest bond (to P)", "isotope": "181Ta", "quadrupole_coupling_size_MHz": 1416, "highest_NQR_line_MHz": 300}, "P1": {"Vzz_1e21_V_per_m2": -2.87, "asymmetry": 0.89}, "P2": {"Vzz_1e21_V_per_m2": 2.51, "asymmetry": 0.05}, "P3": {"Vzz_1e21_V_per_m2": -1.97, "asymmetry": 0.26}, "P4": {"Vzz_1e21_V_per_m2": 2.73, "asymmetry": 0.14}, "P5": {"Vzz_1e21_V_per_m2": -3.29, "asymmetry": 0.53}, "P6": {"Vzz_1e21_V_per_m2": -2.06, "asymmetry": 0.15}}}, "ground_state": {"method": "r²SCAN", "program": "dft", "energy_above_hull_meV_per_atom": 32, "magnetic_order": "none"}, "notes_on_the_results": {"notes": ["By Löwdin's projections, Ta10's d orbitals hold 4.31 electrons, and dxy + dx²−y² − (dxz + dyz)/2 − dz² is −0.15, with z along the axis of Vzz; Ta3's d orbitals hold 4.36 electrons, and dxy + dx²−y² − (dxz + dyz)/2 − dz² is −0.12, with z along the axis of Vzz; Ta7's d orbitals hold 4.32 electrons, and dxy + dx²−y² − (dxz + dyz)/2 − dz² is −0.22, with z along the axis of Vzz. These counts move charge from anions to cations, so they compare only between sites with like neighbours, and to about 0.03 electron. A positive imbalance makes Vzz more positive, but uneven p orbitals, which aren't counted, often outweigh it.", "At P1, P2, P3, P4, P5 and P6, a coarser mesh of k-points may change the gradient by up to a quarter, or by 0.04 × 10²¹ V/m² where it is small.", "Where the asymmetry is near 1, Vzz's sign and axis say little."]}, "run_times": {"this_property": ["r²SCAN single point with electric field gradients, 2 runs (64 atoms): 60 s (60 k-points) and 95 s (104 k-points) on 16 vCPUs (AMD EPYC).", "r²SCAN single point (64 atoms, 96 k-points): 3.2 min on 16 vCPUs (AMD EPYC).", "Together these used 92 vCPU-minutes."]}}